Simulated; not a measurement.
{"material": "amorphous Al₀.₅Ge₀.₅O₁.₅N₀.₁₇ on GaN", "family": "amorphous insulators on GaN and silicon carbide", "design": {"channel": "GaN", "host": "Al", "guest": "Ge", "share": 0.5, "nitrogen": 0.1}, "what": "one periodic stack of amorphous Al₀.₅Ge₀.₅O₁.₅N₀.₁₇ and GaN(0001), with two interfaces", "formula": "Al24Ga120Ge24H18N130O78", "method": "Quenched from the melt with the learned potential PET-MAD, and partly relaxed in r²SCAN with the channel's inner planes held. The barriers use this stack's line-up, HSE06 edges for the channel, and dielectric-dependent PBE0 edges for the vibrating glass. The channel is two mirrored halves, whose backs are capped with hydrogen and face each other across a gap.", "check_against_measurements": {"summary": "Barriers for holes were compared with 18 photoemission values from three groups, mostly of simple oxides on GaN. A change of insulator within one group's values was 0.63 eV off, against 1.03 eV for predicting no change, but among the metal oxides alone it was hardly better than predicting no change. Barriers for electrons failed the same check (1.6 eV off, no better than no change), and oxynitrides, the interface's own dipole and the other properties are unchecked.", "properties": {"barrier for holes": {"bar": "missed, with an error in a change of 0.63 eV, where 0.5 was allowed and predicting no change gives 1.03", "least_change_taken_as_resolved": "0.65 eV"}}, "failed": {"barrier for electrons": "an error in a change of 1.63 eV, against a bar of 0.50 and 1.60 for predicting no change"}}, "known_limit": "Against 12 measured cases on GaN and SiC, ten of this method's conduction edges were within about 0.8 eV, as often high as low. MgO's was about 3 eV too low, and that of an oxide of Al and Ti 1.5 eV too high. So a change in the barrier for electrons between insulators was no better than predicting none.", "caveats": ["By our own rule, a cell is partly crystallised if its cations' strongest Bragg peak is over half a perfect crystal's. Glassy ones have 0.15 to 0.4 of it, and some lie between.", "The hybrid's gaps of these glasses can miss those of real films by about 2 eV either way. Silica's is 9.9 eV against a measured 8.9 (Afanas'ev and Stesmans, 2000), and MgO's barriers on GaN are 2.3 eV for holes and 0.1 for electrons, against a measured 1.2 and 2.8 (Supardan and colleagues, 2019)."], "against_photoemission": "This very pair wasn't compared. In the check's Al₂O₃ on GaN, the insulator's conduction edge over the channel's valence edge is 0.13 eV above the median of 3 series of measurements (whose values span 0.8 eV), and the barrier for holes is within 0.1 eV of the median of 2 series of measurements (whose values span 0.8 eV). In the check's Al₀.₆₄Ti₀.₃₆O₁.₆₈ on GaN, the insulator's conduction edge over the channel's valence edge is 1.55 eV above one group's measured value, and the barrier for holes is 0.66 eV above one group's measured value. Nitrogen moves the valence edge, and this design may miss by another amount.", "quench_ps": 13.8, "partly_crystallised": false, "strongest_bragg_peak_of_the_cations": 0.198, "barriers_ev": {"electrons": 2.241, "holes": 0.61}, "r2scan_gap_at_one_k_point_ev": 1.544, "largest_force_left_ev_angstrom": 0.068, "structure_from_learned_potential": {"lattice_angstrom": [[9.567, 5.524, 0.0], [-9.567, 5.524, 0.0], [0.0, 0.0, 47.757]], "sites_fractional": [["Ga", 0.9979, 0.5023, 0.5869], ["Ga", 0.1671, 0.8357, 0.5852], ["Ga", 0.0059, 0.0085, 0.5879], ["Ga", 0.1634, 0.3379, 0.5863], ["Ga", 0.3299, 0.6677, 0.5852], ["Ga", 0.3381, 0.1708, 0.5866], ["Ga", 0.4942, 0.4987, 0.5869], ["Ga", 0.6646, 0.8391, 0.5881], ["Ga", 0.5003, 0.0084, 0.5849], ["Ga", 0.664, 0.348, 0.5896], ["Ga", 0.8379, 0.6746, 0.5891], ["Ga", 0.8319, 0.1728, 0.5868], ["N", 0.1643, 0.668, 0.5728], ["N", 0.3308, 0.0018, 0.5726], ["N", 0.1701, 0.1741, 0.5744], ["N", 0.331, 0.5025, 0.573], ["N", 0.5008, 0.8363, 0.5741], ["N", 0.5002, 0.3394, 0.5725], ["N", 0.6651, 0.6712, 0.5771], ["N", 0.8325, 0.0017, 0.5757], ["N", 0.6678, 0.1796, 0.5747], ["N", 0.8332, 0.5076, 0.5745], ["N", 0.0004, 0.8394, 0.5738], ["N", 0.9983, 0.3359, 0.5727], ["Ga", 0.1658, 0.6663, 0.5325], ["Ga", 0.3325, 0.0002, 0.5323], ["Ga", 0.1675, 0.1677, 0.5332], ["Ga", 0.333, 0.4996, 0.5326], ["Ga", 0.5003, 0.8334, 0.5328], ["Ga", 0.5006, 0.3338, 0.5327], ["Ga", 0.6668, 0.667, 0.534], ["Ga", 0.8336, 0.0001, 0.5335], ["Ga", 0.6675, 0.1699, 0.5335], ["Ga", 0.8328, 0.5005, 0.5337], ["Ga", 0.9997, 0.8338, 0.5331], ["Ga", 0.0001, 0.334, 0.5326], ["N", 0.0, 0.5, 0.5197], ["N", 0.1667, 0.8333, 0.5197], ["N", 0.0, 0.0, 0.5197], ["N", 0.1667, 0.3333, 0.5197], ["N", 0.3333, 0.6667, 0.5197], ["N", 0.3333, 0.1667, 0.5197], ["N", 0.5, 0.5, 0.5197], ["N", 0.6667, 0.8333, 0.5197], ["N", 0.5, 0.0, 0.5197], ["N", 0.6667, 0.3333, 0.5197], ["N", 0.8333, 0.6667, 0.5197], ["N", 0.8333, 0.1667, 0.5197], ["Ga", 0.0, 0.5, 0.4787], ["Ga", 0.1667, 0.8333, 0.4787], ["Ga", 0.0, 0.0, 0.4787], ["Ga", 0.1667, 0.3333, 0.4787], ["Ga", 0.3333, 0.6667, 0.4787], ["Ga", 0.3333, 0.1667, 0.4787], ["Ga", 0.5, 0.5, 0.4787], ["Ga", 0.6667, 0.8333, 0.4787], ["Ga", 0.5, 0.0, 0.4787], ["Ga", 0.6667, 0.3333, 0.4787], ["Ga", 0.8333, 0.6667, 0.4787], ["Ga", 0.8333, 0.1667, 0.4787], ["N", 0.1667, 0.6667, 0.4653], ["N", 0.3333, 1.0, 0.4653], ["N", 0.1667, 0.1667, 0.4653], ["N", 0.3333, 0.5, 0.4653], ["N", 0.5, 0.8333, 0.4653], ["N", 0.5, 0.3333, 0.4653], ["N", 0.6667, 0.6667, 0.4653], ["N", 0.8333, 1.0, 0.4653], ["N", 0.6667, 0.1667, 0.4653], ["N", 0.8333, 0.5, 0.4653], ["N", 0.0, 0.8333, 0.4653], ["N", 1.0, 0.3333, 0.4653], ["Ga", 0.1667, 0.6667, 0.4244], ["Ga", 0.3333, 1.0, 0.4244], ["Ga", 0.1667, 0.1667, 0.4244], ["Ga", 0.3333, 0.5, 0.4244], ["Ga", 0.5, 0.8333, 0.4244], ["Ga", 0.5, 0.3333, 0.4244], ["Ga", 0.6667, 0.6667, 0.4244], ["Ga", 0.8333, 1.0, 0.4244], ["Ga", 0.6667, 0.1667, 0.4244], ["Ga", 0.8333, 0.5, 0.4244], ["Ga", 0.0, 0.8333, 0.4244], ["Ga", 1.0, 0.3333, 0.4244], ["N", 0.0, 0.5, 0.411], ["N", 0.1667, 0.8333, 0.411], ["N", 0.0, 0.0, 0.411], ["N", 0.1667, 0.3333, 0.411], ["N", 0.3333, 0.6667, 0.411], ["N", 0.3333, 0.1667, 0.411], ["N", 0.5, 0.5, 0.411], ["N", 0.6667, 0.8333, 0.411], ["N", 0.5, 0.0, 0.411], ["N", 0.6667, 0.3333, 0.411], ["N", 0.8333, 0.6667, 0.411], ["N", 0.8333, 0.1667, 0.411], ["Ga", 0.0, 0.5, 0.37], ["Ga", 0.1667, 0.8333, 0.37], ["Ga", 0.0, 0.0, 0.37], ["Ga", 0.1667, 0.3333, 0.37], ["Ga", 0.3333, 0.6667, 0.37], ["Ga", 0.3333, 0.1667, 0.37], ["Ga", 0.5, 0.5, 0.37], ["Ga", 0.6667, 0.8333, 0.37], ["Ga", 0.5, 0.0, 0.37], ["Ga", 0.6667, 0.3333, 0.37], ["Ga", 0.8333, 0.6667, 0.37], ["Ga", 0.8333, 0.1667, 0.37], ["N", 0.1667, 0.6667, 0.3566], ["N", 0.3333, 1.0, 0.3566], ["N", 0.1667, 0.1667, 0.3566], ["N", 0.3333, 0.5, 0.3566], ["N", 0.5, 0.8333, 0.3566], ["N", 0.5, 0.3333, 0.3566], ["N", 0.6667, 0.6667, 0.3566], ["N", 0.8333, 1.0, 0.3566], ["N", 0.6667, 0.1667, 0.3566], ["N", 0.8333, 0.5, 0.3566], ["N", 0.0, 0.8333, 0.3566], ["N", 1.0, 0.3333, 0.3566], ["H", 0.3333, 1.0, 0.3352], ["H", 0.1667, 0.1667, 0.3352], ["H", 0.3333, 0.5, 0.3352], ["H", 0.5, 0.8333, 0.3352], ["H", 0.6667, 0.6667, 0.3352], ["H", 0.6667, 0.1667, 0.3352], ["H", 0.8333, 0.5, 0.3352], ["H", 0.0, 0.8333, 0.3352], ["H", 1.0, 0.3333, 0.3352], ["Ga", 0.0025, 0.5021, 0.9986], ["Ga", 0.1729, 0.8377, 0.9993], ["Ga", 0.0093, 0.0061, 0.9964], ["Ga", 0.1686, 0.3335, 0.0002], ["Ga", 0.3351, 0.6678, 0.0004], ["Ga", 0.3358, 0.1652, 0.0037], ["Ga", 0.4972, 0.4953, 0.0039], ["Ga", 0.6707, 0.8259, 0.001], ["Ga", 0.5065, 0.0047, 0.9998], ["Ga", 0.6648, 0.3325, 0.0037], ["Ga", 0.8376, 0.6634, 0.9993], ["Ga", 0.8315, 0.1669, 0.9988], ["N", 0.1682, 0.668, 0.013], ["N", 0.3377, 0.9986, 0.0144], ["N", 0.1684, 0.167, 0.0143], ["N", 0.3328, 0.5025, 0.014], ["N", 0.5055, 0.8343, 0.0127], ["N", 0.4987, 0.3312, 0.0163], ["N", 0.6707, 0.6626, 0.0144], ["N", 0.8375, 0.999, 0.0109], ["N", 0.6683, 0.1666, 0.0151], ["N", 0.8371, 0.4985, 0.0137], ["N", 0.0036, 0.8359, 0.0113], ["N", 0.001, 0.3347, 0.0121], ["Ga", 0.1666, 0.6668, 0.0541], ["Ga", 0.3339, 0.9991, 0.0548], ["Ga", 0.166, 0.1663, 0.0546], ["Ga", 0.3325, 0.5003, 0.0548], ["Ga", 0.5007, 0.8337, 0.0541], ["Ga", 0.4999, 0.3328, 0.0562], ["Ga", 0.668, 0.6666, 0.0549], ["Ga", 0.8349, 0.0005, 0.0533], ["Ga", 0.6668, 0.1658, 0.055], ["Ga", 0.8348, 0.5005, 0.0545], ["Ga", 0.0007, 0.8345, 0.0532], ["Ga", 0.9998, 0.3338, 0.0536], ["N", 0.0, 0.5, 0.0678], ["N", 0.1667, 0.8333, 0.0678], ["N", 0.0, 0.0, 0.0678], ["N", 0.1667, 0.3333, 0.0678], ["N", 0.3333, 0.6667, 0.0678], ["N", 0.3333, 0.1667, 0.0678], ["N", 0.5, 0.5, 0.0678], ["N", 0.6667, 0.8333, 0.0678], ["N", 0.5, 0.0, 0.0678], ["N", 0.6667, 0.3333, 0.0678], ["N", 0.8333, 0.6667, 0.0678], ["N", 0.8333, 0.1667, 0.0678], ["Ga", 0.0, 0.5, 0.1088], ["Ga", 0.1667, 0.8333, 0.1088], ["Ga", 0.0, 0.0, 0.1088], ["Ga", 0.1667, 0.3333, 0.1088], ["Ga", 0.3333, 0.6667, 0.1088], ["Ga", 0.3333, 0.1667, 0.1088], ["Ga", 0.5, 0.5, 0.1088], ["Ga", 0.6667, 0.8333, 0.1088], ["Ga", 0.5, 0.0, 0.1088], ["Ga", 0.6667, 0.3333, 0.1088], ["Ga", 0.8333, 0.6667, 0.1088], ["Ga", 0.8333, 0.1667, 0.1088], ["N", 0.1667, 0.6667, 0.1222], ["N", 0.3333, 1.0, 0.1222], ["N", 0.1667, 0.1667, 0.1222], ["N", 0.3333, 0.5, 0.1222], ["N", 0.5, 0.8333, 0.1222], ["N", 0.5, 0.3333, 0.1222], ["N", 0.6667, 0.6667, 0.1222], ["N", 0.8333, 1.0, 0.1222], ["N", 0.6667, 0.1667, 0.1222], ["N", 0.8333, 0.5, 0.1222], ["N", 0.0, 0.8333, 0.1222], ["N", 1.0, 0.3333, 0.1222], ["Ga", 0.1667, 0.6667, 0.1631], ["Ga", 0.3333, 1.0, 0.1631], ["Ga", 0.1667, 0.1667, 0.1631], ["Ga", 0.3333, 0.5, 0.1631], ["Ga", 0.5, 0.8333, 0.1631], ["Ga", 0.5, 0.3333, 0.1631], ["Ga", 0.6667, 0.6667, 0.1631], ["Ga", 0.8333, 1.0, 0.1631], ["Ga", 0.6667, 0.1667, 0.1631], ["Ga", 0.8333, 0.5, 0.1631], ["Ga", 0.0, 0.8333, 0.1631], ["Ga", 1.0, 0.3333, 0.1631], ["N", 0.0, 0.5, 0.1766], ["N", 0.1667, 0.8333, 0.1766], ["N", 0.0, 0.0, 0.1766], ["N", 0.1667, 0.3333, 0.1766], ["N", 0.3333, 0.6667, 0.1766], ["N", 0.3333, 0.1667, 0.1766], ["N", 0.5, 0.5, 0.1766], ["N", 0.6667, 0.8333, 0.1766], ["N", 0.5, 0.0, 0.1766], ["N", 0.6667, 0.3333, 0.1766], ["N", 0.8333, 0.6667, 0.1766], ["N", 0.8333, 0.1667, 0.1766], ["Ga", 0.0, 0.5, 0.2175], ["Ga", 0.1667, 0.8333, 0.2175], ["Ga", 0.0, 0.0, 0.2175], ["Ga", 0.1667, 0.3333, 0.2175], ["Ga", 0.3333, 0.6667, 0.2175], ["Ga", 0.3333, 0.1667, 0.2175], ["Ga", 0.5, 0.5, 0.2175], ["Ga", 0.6667, 0.8333, 0.2175], ["Ga", 0.5, 0.0, 0.2175], ["Ga", 0.6667, 0.3333, 0.2175], ["Ga", 0.8333, 0.6667, 0.2175], ["Ga", 0.8333, 0.1667, 0.2175], ["N", 0.1667, 0.6667, 0.2309], ["N", 0.3333, 1.0, 0.2309], ["N", 0.1667, 0.1667, 0.2309], ["N", 0.3333, 0.5, 0.2309], ["N", 0.5, 0.8333, 0.2309], ["N", 0.5, 0.3333, 0.2309], ["N", 0.6667, 0.6667, 0.2309], ["N", 0.8333, 1.0, 0.2309], ["N", 0.6667, 0.1667, 0.2309], ["N", 0.8333, 0.5, 0.2309], ["N", 0.0, 0.8333, 0.2309], ["N", 1.0, 0.3333, 0.2309], ["H", 0.3333, 1.0, 0.2523], ["H", 0.1667, 0.1667, 0.2523], ["H", 0.3333, 0.5, 0.2523], ["H", 0.5, 0.8333, 0.2523], ["H", 0.6667, 0.6667, 0.2523], ["H", 0.6667, 0.1667, 0.2523], ["H", 0.8333, 0.5, 0.2523], ["H", 0.0, 0.8333, 0.2523], ["H", 1.0, 0.3333, 0.2523], ["O", 0.8147, 0.0912, 0.7177], ["N", 0.8096, 0.6349, 0.9603], ["Al", 0.1853, 0.6938, 0.9454], ["Ge", 0.5106, 0.5869, 0.8063], ["O", 0.2098, 0.702, 0.9082], ["O", 0.4263, 0.2147, 0.7146], ["O", 0.8477, 0.175, 0.6248], ["O", 0.1446, 0.3517, 0.6264], ["Ge", 0.5508, 0.0361, 0.8557], ["O", 0.1358, 0.6921, 0.7641], ["O", 0.278, 0.2625, 0.763], ["Ge", 0.0302, 0.8275, 0.8411], ["O", 0.2935, 0.2661, 0.6618], ["O", 0.0443, 0.0354, 0.7842], ["O", 0.568, 0.3991, 0.6736], ["O", 0.1208, 0.9471, 0.6699], ["O", 0.5583, 0.7626, 0.811], ["N", 0.4658, 0.5039, 0.7298], ["O", 0.5507, 0.8626, 0.9159], ["Ge", 0.4577, 0.3254, 0.6433], ["Al", 0.3568, 0.0186, 0.9446], ["O", 0.9435, 0.6274, 0.9092], ["Al", 0.3652, 0.7015, 0.6883], ["O", 0.3386, 0.157, 0.9641], ["Al", 0.2759, 0.859, 0.7743], ["O", 0.6121, 0.5452, 0.7811], ["O", 0.1772, 0.4508, 0.7445], ["Ge", 0.6997, 0.1415, 0.7067], ["O", 0.6224, 0.7626, 0.9619], ["O", 0.9614, 0.3588, 0.6748], ["O", 0.8053, 0.1778, 0.9617], ["O", 0.5049, 0.1834, 0.9227], ["Ge", 0.6783, 0.8007, 0.6724], ["Ge", 0.6415, 0.6383, 0.747], ["O", 0.2768, 0.9776, 0.9094], ["O", 0.052, 0.0393, 0.9582], ["O", 0.7001, 0.1606, 0.8742], ["O", 0.1787, 0.3417, 0.882], ["N", 0.1372, 0.7573, 0.8593], ["O", 0.0303, 0.2317, 0.8314], ["O", 0.2824, 0.0072, 0.7578], ["O", 0.333, 0.546, 0.6747], ["O", 0.734, 0.4411, 0.8684], ["N", 0.8301, 0.4795, 0.7723], ["Ge", 0.3152, 0.4283, 0.7548], ["Al", 0.1623, 0.5942, 0.7373], ["N", 0.0088, 0.7785, 0.8025], ["O", 0.5697, 0.2556, 0.7633], ["Al", 0.6475, 0.391, 0.786], ["O", 0.6283, 0.3118, 0.9657], ["O", 0.4948, 0.4698, 0.9657], ["Al", 0.0193, 0.0788, 0.8215], ["O", 0.8427, 0.9021, 0.8163], ["Ge", 0.5562, 0.965, 0.6505], ["Ge", 0.1359, 0.1068, 0.6601], ["Ge", 0.7903, 0.3371, 0.8845], ["O", 0.5388, 0.0289, 0.7254], ["Al", 0.4977, 0.8747, 0.803], ["Ge", 0.6683, 0.1927, 0.9459], ["O", 0.8667, 0.7049, 0.6275], ["Ge", 0.591, 0.4239, 0.8491], ["O", 0.6475, 0.4188, 0.625], ["Al", 0.4575, 0.1264, 0.7417], ["O", 0.0502, 0.0066, 0.6252], ["O", 0.1568, 0.6512, 0.6736], ["O", 0.1054, 0.0084, 0.8415], ["O", 0.4453, 0.5893, 0.8954], ["Al", 0.3472, 0.4057, 0.8916], ["Al", 0.5097, 0.8333, 0.9497], ["Ge", 0.2948, 0.8691, 0.8835], ["Al", 0.0985, 0.3713, 0.8549], ["O", 0.1529, 0.8067, 0.6241], ["O", 0.5538, 0.8075, 0.6958], ["Al", 0.0523, 0.6079, 0.8866], ["N", 0.5136, 0.0071, 0.959], ["O", 0.3374, 0.6975, 0.9609], ["Ge", 0.52, 0.3939, 0.7105], ["Al", 0.2418, 0.7389, 0.6429], ["O", 0.5986, 0.7712, 0.7503], ["Al", 0.0287, 0.8454, 0.6408], ["O", 0.304, 0.641, 0.6235], ["O", 0.642, 0.6431, 0.6594], ["O", 0.3251, 0.7248, 0.723], ["O", 0.8698, 0.7432, 0.8568], ["O", 0.6798, 0.8434, 0.8688], ["O", 0.7408, 0.3104, 0.7132], ["Al", 0.3872, 0.168, 0.8933], ["Ge", 0.5205, 0.764, 0.8858], ["O", 0.6464, 0.8753, 0.6399], ["Ge", 0.1977, 0.6708, 0.8321], ["O", 0.5859, 0.0323, 0.8208], ["N", 0.5905, 0.5805, 0.8387], ["Al", 0.3058, 0.4911, 0.6414], ["O", 0.4065, 0.0636, 0.8655], ["O", 0.4285, 0.4559, 0.624], ["N", 0.4338, 0.8495, 0.867], ["O", 0.8301, 0.7618, 0.7561], ["O", 0.3519, 0.5126, 0.7888], ["O", 0.3935, 0.1762, 0.6226], ["Ge", 0.9796, 0.6125, 0.7878], ["Al", 0.814, 0.4563, 0.7345], ["Ge", 0.9776, 0.3264, 0.6397], ["O", 0.232, 0.5528, 0.8478], ["O", 0.8689, 0.5746, 0.6732], ["O", 0.1865, 0.332, 0.9625], ["O", 0.8384, 0.8828, 0.6875], ["N", 0.7896, 0.346, 0.9227], ["O", 0.975, 0.4296, 0.8737], ["Al", 0.166, 0.0919, 0.7542], ["O", 0.0193, 0.5569, 0.9595], ["Al", 0.5083, 0.8478, 0.7348], ["O", 0.6524, 0.1106, 0.6709], ["Ge", 0.1951, 0.1959, 0.9463], ["Ge", 0.8534, 0.5249, 0.9374], ["Al", 0.7341, 0.7686, 0.844], ["Ge", 0.9863, 0.5253, 0.6824], ["Ge", 0.644, 0.6126, 0.9483], ["O", 0.2132, 0.8551, 0.9604], ["O", 0.9845, 0.4779, 0.6248], ["O", 0.0179, 0.1505, 0.673], ["O", 0.4464, 0.8825, 0.7682], ["Al", 0.9361, 0.0488, 0.7039], ["O", 0.9957, 0.5394, 0.7199], ["O", 0.4419, 0.3281, 0.8719], ["O", 0.699, 0.5246, 0.7246], ["Ge", 0.9105, 0.8545, 0.7861], ["O", 0.0434, 0.5525, 0.8148], ["O", 0.5873, 0.333, 0.8196], ["O", 0.0619, 0.0552, 0.7259], ["Al", 0.4953, 0.3298, 0.9418], ["O", 0.3081, 0.8134, 0.8102], ["O", 0.4858, 0.9958, 0.6218], ["N", 0.3239, 0.267, 0.9186], ["O", 0.6176, 0.4912, 0.9215], ["Al", 0.7358, 0.5585, 0.6515], ["O", 0.3894, 0.8411, 0.6645]]}, "structure_after_r2scan": {"lattice_angstrom": [[9.567, 5.524, 0.0], [-9.567, 5.524, 0.0], [0.0, 0.0, 47.757]], "sites_fractional": [["Ga", 0.9971, 0.4993, 0.5869], ["Ga", 0.1663, 0.8325, 0.5856], ["Ga", 0.0052, 0.0049, 0.5885], ["Ga", 0.1631, 0.3354, 0.5865], ["Ga", 0.3305, 0.6663, 0.5855], ["Ga", 0.3379, 0.1681, 0.5866], ["Ga", 0.4938, 0.4956, 0.5871], ["Ga", 0.6639, 0.8365, 0.5889], ["Ga", 0.4988, 0.0054, 0.5857], ["Ga", 0.6636, 0.3452, 0.5896], ["Ga", 0.8365, 0.6712, 0.5892], ["Ga", 0.8318, 0.1693, 0.587], ["N", 0.1641, 0.6653, 0.5729], ["N", 0.33, 0.9988, 0.5727], ["N", 0.1694, 0.1713, 0.5747], ["N", 0.3307, 0.5005, 0.5731], ["N", 0.501, 0.8344, 0.574], ["N", 0.4999, 0.337, 0.5724], ["N", 0.6643, 0.6686, 0.5771], ["N", 0.8324, 0.9987, 0.5757], ["N", 0.6667, 0.1759, 0.5752], ["N", 0.8328, 0.5051, 0.5744], ["N", 0.9999, 0.8365, 0.5739], ["N", 0.9981, 0.333, 0.5727], ["Ga", 0.1658, 0.6661, 0.5326], ["Ga", 0.3325, 0.9998, 0.5325], ["Ga", 0.1674, 0.1674, 0.5335], ["Ga", 0.3329, 0.4995, 0.5328], ["Ga", 0.5006, 0.8333, 0.533], ["Ga", 0.5006, 0.3338, 0.5327], ["Ga", 0.6666, 0.6669, 0.5342], ["Ga", 0.8334, 0.9995, 0.5338], ["Ga", 0.667, 0.1694, 0.5338], ["Ga", 0.8328, 0.5004, 0.5337], ["Ga", 0.9997, 0.8335, 0.5334], ["Ga", 0.0001, 0.3337, 0.5327], ["N", 0.0, 0.5, 0.5197], ["N", 0.1667, 0.8333, 0.5197], ["N", 0.0, 0.0, 0.5197], ["N", 0.1667, 0.3333, 0.5197], ["N", 0.3333, 0.6667, 0.5197], ["N", 0.3333, 0.1667, 0.5197], ["N", 0.5, 0.5, 0.5197], ["N", 0.6667, 0.8333, 0.5197], ["N", 0.5, 0.0, 0.5197], ["N", 0.6667, 0.3333, 0.5197], ["N", 0.8333, 0.6667, 0.5197], ["N", 0.8333, 0.1667, 0.5197], ["Ga", 0.0, 0.5, 0.4787], ["Ga", 0.1667, 0.8333, 0.4787], ["Ga", 0.0, 0.0, 0.4787], ["Ga", 0.1667, 0.3333, 0.4787], ["Ga", 0.3333, 0.6667, 0.4787], ["Ga", 0.3333, 0.1667, 0.4787], ["Ga", 0.5, 0.5, 0.4787], ["Ga", 0.6667, 0.8333, 0.4787], ["Ga", 0.5, 0.0, 0.4787], ["Ga", 0.6667, 0.3333, 0.4787], ["Ga", 0.8333, 0.6667, 0.4787], ["Ga", 0.8333, 0.1667, 0.4787], ["N", 0.1667, 0.6667, 0.4653], ["N", 0.3333, 1.0, 0.4653], ["N", 0.1667, 0.1667, 0.4653], ["N", 0.3333, 0.5, 0.4653], ["N", 0.5, 0.8333, 0.4653], ["N", 0.5, 0.3333, 0.4653], ["N", 0.6667, 0.6667, 0.4653], ["N", 0.8333, 1.0, 0.4653], ["N", 0.6667, 0.1667, 0.4653], ["N", 0.8333, 0.5, 0.4653], ["N", 0.0, 0.8333, 0.4653], ["N", 1.0, 0.3333, 0.4653], ["Ga", 0.1667, 0.6667, 0.4244], ["Ga", 0.3333, 1.0, 0.4244], ["Ga", 0.1667, 0.1667, 0.4244], ["Ga", 0.3333, 0.5, 0.4244], ["Ga", 0.5, 0.8333, 0.4244], ["Ga", 0.5, 0.3333, 0.4244], ["Ga", 0.6667, 0.6667, 0.4244], ["Ga", 0.8333, 1.0, 0.4244], ["Ga", 0.6667, 0.1667, 0.4244], ["Ga", 0.8333, 0.5, 0.4244], ["Ga", 0.0, 0.8333, 0.4244], ["Ga", 1.0, 0.3333, 0.4244], ["N", 0.0, 0.5, 0.411], ["N", 0.1667, 0.8333, 0.411], ["N", 0.0, 0.0, 0.411], ["N", 0.1667, 0.3333, 0.411], ["N", 0.3333, 0.6667, 0.411], ["N", 0.3333, 0.1667, 0.411], ["N", 0.5, 0.5, 0.411], ["N", 0.6667, 0.8333, 0.411], ["N", 0.5, 0.0, 0.411], ["N", 0.6667, 0.3333, 0.411], ["N", 0.8333, 0.6667, 0.411], ["N", 0.8333, 0.1667, 0.411], ["Ga", 0.0, 0.5, 0.37], ["Ga", 0.1667, 0.8333, 0.37], ["Ga", 0.0, 0.0, 0.37], ["Ga", 0.1667, 0.3333, 0.37], ["Ga", 0.3333, 0.6667, 0.37], ["Ga", 0.3333, 0.1667, 0.37], ["Ga", 0.5, 0.5, 0.37], ["Ga", 0.6667, 0.8333, 0.37], ["Ga", 0.5, 0.0, 0.37], ["Ga", 0.6667, 0.3333, 0.37], ["Ga", 0.8333, 0.6667, 0.37], ["Ga", 0.8333, 0.1667, 0.37], ["N", 0.1667, 0.6667, 0.3566], ["N", 0.3333, 1.0, 0.3566], ["N", 0.1667, 0.1667, 0.3566], ["N", 0.3333, 0.5, 0.3566], ["N", 0.5, 0.8333, 0.3566], ["N", 0.5, 0.3333, 0.3566], ["N", 0.6667, 0.6667, 0.3566], ["N", 0.8333, 1.0, 0.3566], ["N", 0.6667, 0.1667, 0.3566], ["N", 0.8333, 0.5, 0.3566], ["N", 0.0, 0.8333, 0.3566], ["N", 1.0, 0.3333, 0.3566], ["H", 0.3333, 1.0, 0.3352], ["H", 0.1667, 0.1667, 0.3352], ["H", 0.3333, 0.5, 0.3352], ["H", 0.5, 0.8333, 0.3352], ["H", 0.6667, 0.6667, 0.3352], ["H", 0.6667, 0.1667, 0.3352], ["H", 0.8333, 0.5, 0.3352], ["H", 0.0, 0.8333, 0.3352], ["H", 1.0, 0.3333, 0.3352], ["Ga", 0.0026, 0.5014, 0.9979], ["Ga", 0.1714, 0.8347, 0.9993], ["Ga", 0.0076, 0.004, 0.9966], ["Ga", 0.1664, 0.3316, 0.0002], ["Ga", 0.3329, 0.6665, 0.0004], ["Ga", 0.3342, 0.1633, 0.0036], ["Ga", 0.4951, 0.493, 0.0034], ["Ga", 0.6687, 0.8242, 0.0012], ["Ga", 0.5051, 0.0028, 0.9996], ["Ga", 0.6647, 0.3314, 0.0032], ["Ga", 0.8366, 0.6609, 0.9984], ["Ga", 0.8308, 0.166, 0.9988], ["N", 0.1681, 0.6674, 0.0135], ["N", 0.3365, 0.9971, 0.0142], ["N", 0.1674, 0.1655, 0.0143], ["N", 0.3317, 0.5009, 0.0138], ["N", 0.5042, 0.8329, 0.0128], ["N", 0.4981, 0.3301, 0.0159], ["N", 0.6689, 0.6602, 0.0141], ["N", 0.8361, 0.9973, 0.011], ["N", 0.6668, 0.1652, 0.0149], ["N", 0.836, 0.4972, 0.0134], ["N", 0.002, 0.8336, 0.0112], ["N", 0.9997, 0.3332, 0.0123], ["Ga", 0.1663, 0.6666, 0.0541], ["Ga", 0.3338, 0.9988, 0.0547], ["Ga", 0.1658, 0.1663, 0.0546], ["Ga", 0.3323, 0.5002, 0.0546], ["Ga", 0.5004, 0.8336, 0.0541], ["Ga", 0.4998, 0.3328, 0.0559], ["Ga", 0.6679, 0.6661, 0.0547], ["Ga", 0.8347, 0.0003, 0.0532], ["Ga", 0.6666, 0.1659, 0.0548], ["Ga", 0.8347, 0.5004, 0.0542], ["Ga", 0.0004, 0.8339, 0.0531], ["Ga", 0.9996, 0.3339, 0.0535], ["N", 0.0, 0.5, 0.0678], ["N", 0.1667, 0.8333, 0.0678], ["N", 0.0, 0.0, 0.0678], ["N", 0.1667, 0.3333, 0.0678], ["N", 0.3333, 0.6667, 0.0678], ["N", 0.3333, 0.1667, 0.0678], ["N", 0.5, 0.5, 0.0678], ["N", 0.6667, 0.8333, 0.0678], ["N", 0.5, 0.0, 0.0678], ["N", 0.6667, 0.3333, 0.0678], ["N", 0.8333, 0.6667, 0.0678], ["N", 0.8333, 0.1667, 0.0678], ["Ga", 0.0, 0.5, 0.1088], ["Ga", 0.1667, 0.8333, 0.1088], ["Ga", 0.0, 0.0, 0.1088], ["Ga", 0.1667, 0.3333, 0.1088], ["Ga", 0.3333, 0.6667, 0.1088], ["Ga", 0.3333, 0.1667, 0.1088], ["Ga", 0.5, 0.5, 0.1088], ["Ga", 0.6667, 0.8333, 0.1088], ["Ga", 0.5, 0.0, 0.1088], ["Ga", 0.6667, 0.3333, 0.1088], ["Ga", 0.8333, 0.6667, 0.1088], ["Ga", 0.8333, 0.1667, 0.1088], ["N", 0.1667, 0.6667, 0.1222], ["N", 0.3333, 1.0, 0.1222], ["N", 0.1667, 0.1667, 0.1222], ["N", 0.3333, 0.5, 0.1222], ["N", 0.5, 0.8333, 0.1222], ["N", 0.5, 0.3333, 0.1222], ["N", 0.6667, 0.6667, 0.1222], ["N", 0.8333, 1.0, 0.1222], ["N", 0.6667, 0.1667, 0.1222], ["N", 0.8333, 0.5, 0.1222], ["N", 0.0, 0.8333, 0.1222], ["N", 1.0, 0.3333, 0.1222], ["Ga", 0.1667, 0.6667, 0.1631], ["Ga", 0.3333, 1.0, 0.1631], ["Ga", 0.1667, 0.1667, 0.1631], ["Ga", 0.3333, 0.5, 0.1631], ["Ga", 0.5, 0.8333, 0.1631], ["Ga", 0.5, 0.3333, 0.1631], ["Ga", 0.6667, 0.6667, 0.1631], ["Ga", 0.8333, 1.0, 0.1631], ["Ga", 0.6667, 0.1667, 0.1631], ["Ga", 0.8333, 0.5, 0.1631], ["Ga", 0.0, 0.8333, 0.1631], ["Ga", 1.0, 0.3333, 0.1631], ["N", 0.0, 0.5, 0.1766], ["N", 0.1667, 0.8333, 0.1766], ["N", 0.0, 0.0, 0.1766], ["N", 0.1667, 0.3333, 0.1766], ["N", 0.3333, 0.6667, 0.1766], ["N", 0.3333, 0.1667, 0.1766], ["N", 0.5, 0.5, 0.1766], ["N", 0.6667, 0.8333, 0.1766], ["N", 0.5, 0.0, 0.1766], ["N", 0.6667, 0.3333, 0.1766], ["N", 0.8333, 0.6667, 0.1766], ["N", 0.8333, 0.1667, 0.1766], ["Ga", 0.0, 0.5, 0.2175], ["Ga", 0.1667, 0.8333, 0.2175], ["Ga", 0.0, 0.0, 0.2175], ["Ga", 0.1667, 0.3333, 0.2175], ["Ga", 0.3333, 0.6667, 0.2175], ["Ga", 0.3333, 0.1667, 0.2175], ["Ga", 0.5, 0.5, 0.2175], ["Ga", 0.6667, 0.8333, 0.2175], ["Ga", 0.5, 0.0, 0.2175], ["Ga", 0.6667, 0.3333, 0.2175], ["Ga", 0.8333, 0.6667, 0.2175], ["Ga", 0.8333, 0.1667, 0.2175], ["N", 0.1667, 0.6667, 0.2309], ["N", 0.3333, 1.0, 0.2309], ["N", 0.1667, 0.1667, 0.2309], ["N", 0.3333, 0.5, 0.2309], ["N", 0.5, 0.8333, 0.2309], ["N", 0.5, 0.3333, 0.2309], ["N", 0.6667, 0.6667, 0.2309], ["N", 0.8333, 1.0, 0.2309], ["N", 0.6667, 0.1667, 0.2309], ["N", 0.8333, 0.5, 0.2309], ["N", 0.0, 0.8333, 0.2309], ["N", 1.0, 0.3333, 0.2309], ["H", 0.3333, 1.0, 0.2523], ["H", 0.1667, 0.1667, 0.2523], ["H", 0.3333, 0.5, 0.2523], ["H", 0.5, 0.8333, 0.2523], ["H", 0.6667, 0.6667, 0.2523], ["H", 0.6667, 0.1667, 0.2523], ["H", 0.8333, 0.5, 0.2523], ["H", 0.0, 0.8333, 0.2523], ["H", 1.0, 0.3333, 0.2523], ["O", 0.8082, 0.0702, 0.7175], ["N", 0.8013, 0.6306, 0.9596], ["Al", 0.1773, 0.6847, 0.9461], ["Ge", 0.5005, 0.5674, 0.8055], ["O", 0.1969, 0.6909, 0.9088], ["O", 0.4253, 0.1991, 0.7135], ["O", 0.8475, 0.1678, 0.6248], ["O", 0.143, 0.3478, 0.6264], ["Ge", 0.5419, 0.0166, 0.8561], ["O", 0.1323, 0.6751, 0.7647], ["O", 0.2738, 0.2472, 0.7621], ["Ge", 0.017, 0.8094, 0.8407], ["O", 0.2926, 0.2549, 0.6614], ["O", 0.0403, 0.022, 0.7847], ["O", 0.5678, 0.3891, 0.6734], ["O", 0.1223, 0.9366, 0.67], ["O", 0.5535, 0.7449, 0.8112], ["N", 0.462, 0.4875, 0.7293], ["O", 0.5507, 0.8521, 0.9158], ["Ge", 0.457, 0.3181, 0.6432], ["Al", 0.3513, 0.0119, 0.9442], ["O", 0.9258, 0.6147, 0.9075], ["Al", 0.3635, 0.6904, 0.6888], ["O", 0.3359, 0.1533, 0.9642], ["Al", 0.2706, 0.8437, 0.7747], ["O", 0.605, 0.5276, 0.7809], ["O", 0.1704, 0.4333, 0.743], ["Ge", 0.6971, 0.1264, 0.707], ["O", 0.6156, 0.7574, 0.9623], ["O", 0.9617, 0.3524, 0.6747], ["O", 0.8008, 0.1702, 0.9619], ["O", 0.4956, 0.1732, 0.9226], ["Ge", 0.6754, 0.7889, 0.6723], ["Ge", 0.636, 0.6216, 0.7468], ["O", 0.2677, 0.9678, 0.9094], ["O", 0.0477, 0.035, 0.9584], ["O", 0.6925, 0.1399, 0.8747], ["O", 0.1707, 0.3298, 0.8823], ["N", 0.1271, 0.7427, 0.8595], ["O", 0.0214, 0.2159, 0.8319], ["O", 0.2778, 0.9917, 0.7579], ["O", 0.33, 0.5361, 0.6747], ["O", 0.7197, 0.4183, 0.868], ["N", 0.8252, 0.4632, 0.7724], ["Ge", 0.3095, 0.4121, 0.7534], ["Al", 0.1584, 0.5795, 0.7374], ["N", 0.0045, 0.7654, 0.802], ["O", 0.5649, 0.2408, 0.7624], ["Al", 0.6415, 0.3744, 0.7855], ["O", 0.6246, 0.3053, 0.9652], ["O", 0.488, 0.4634, 0.9648], ["Al", 0.0087, 0.062, 0.8217], ["O", 0.8344, 0.8866, 0.8155], ["Ge", 0.5529, 0.955, 0.6511], ["Ge", 0.1355, 0.096, 0.6608], ["Ge", 0.7817, 0.3178, 0.8835], ["O", 0.5357, 0.0136, 0.7255], ["Al", 0.4911, 0.8563, 0.8033], ["Ge", 0.6653, 0.1849, 0.9454], ["O", 0.864, 0.6987, 0.6276], ["Ge", 0.5795, 0.4049, 0.8481], ["O", 0.6468, 0.4147, 0.6247], ["Al", 0.4519, 0.1105, 0.7412], ["O", 0.0495, 0.9988, 0.6256], ["O", 0.1552, 0.6434, 0.6733], ["O", 0.0917, 0.9904, 0.8423], ["O", 0.4443, 0.5761, 0.8978], ["Al", 0.3395, 0.3936, 0.891], ["Al", 0.5043, 0.8287, 0.9492], ["Ge", 0.2833, 0.8557, 0.8835], ["Al", 0.0897, 0.3568, 0.8549], ["O", 0.1503, 0.7988, 0.6242], ["O", 0.5526, 0.7948, 0.696], ["Al", 0.0406, 0.5936, 0.8871], ["N", 0.5108, 0.0024, 0.9586], ["O", 0.3347, 0.6947, 0.9611], ["Ge", 0.5176, 0.379, 0.7105], ["Al", 0.2442, 0.7378, 0.6434], ["O", 0.5928, 0.7544, 0.7506], ["Al", 0.0258, 0.8362, 0.6413], ["O", 0.3039, 0.6376, 0.6238], ["O", 0.6363, 0.6316, 0.6588], ["O", 0.3222, 0.7105, 0.7234], ["O", 0.8524, 0.7201, 0.8547], ["O", 0.6688, 0.8255, 0.868], ["O", 0.7424, 0.2962, 0.7133], ["Al", 0.3791, 0.155, 0.893], ["Ge", 0.5131, 0.749, 0.886], ["O", 0.6435, 0.866, 0.6398], ["Ge", 0.1892, 0.6556, 0.8326], ["O", 0.5788, 0.0128, 0.8215], ["N", 0.5744, 0.5594, 0.8385], ["Al", 0.3047, 0.4867, 0.6413], ["O", 0.4004, 0.049, 0.8658], ["O", 0.4241, 0.4467, 0.6237], ["N", 0.4221, 0.8319, 0.8681], ["O", 0.8242, 0.7455, 0.7559], ["O", 0.3447, 0.4993, 0.7871], ["O", 0.3996, 0.1711, 0.622], ["Ge", 0.9738, 0.5978, 0.7879], ["Al", 0.8106, 0.4412, 0.7347], ["Ge", 0.9752, 0.3211, 0.6396], ["O", 0.2255, 0.5375, 0.8478], ["O", 0.8692, 0.5692, 0.673], ["O", 0.1834, 0.3277, 0.9625], ["O", 0.8386, 0.8693, 0.686], ["N", 0.7808, 0.3337, 0.9216], ["O", 0.9667, 0.4155, 0.8736], ["Al", 0.161, 0.0752, 0.7547], ["O", 0.022, 0.552, 0.9607], ["Al", 0.5048, 0.8336, 0.7355], ["O", 0.6516, 0.1015, 0.6709], ["Ge", 0.1888, 0.1911, 0.946], ["Ge", 0.8094, 0.5095, 0.9324], ["Al", 0.7183, 0.7504, 0.8422], ["Ge", 0.9852, 0.5185, 0.6825], ["Ge", 0.6354, 0.6098, 0.9487], ["O", 0.2115, 0.851, 0.9605], ["O", 0.9776, 0.4691, 0.6245], ["O", 0.0194, 0.1398, 0.6745], ["O", 0.4414, 0.8675, 0.7687], ["Al", 0.9331, 0.0312, 0.7043], ["O", 0.9929, 0.5287, 0.72], ["O", 0.4325, 0.3133, 0.8718], ["O", 0.6953, 0.5079, 0.7245], ["Ge", 0.9055, 0.8407, 0.7855], ["O", 0.0338, 0.5382, 0.8157], ["O", 0.5765, 0.3136, 0.8188], ["O", 0.0536, 0.0314, 0.7268], ["Al", 0.4858, 0.3158, 0.9423], ["O", 0.302, 0.7962, 0.8105], ["O", 0.4718, 0.9725, 0.6222], ["N", 0.3186, 0.259, 0.9186], ["O", 0.6245, 0.4813, 0.9225], ["Al", 0.7338, 0.5502, 0.6517], ["O", 0.3885, 0.8336, 0.6661]]}, "definitions": "The barrier for holes is the channel's valence edge less the insulator's, and that for electrons is the insulator's conduction edge less the channel's. By our own rule, the glass's valence edge passes over one filled level for every 20 anions, which in oxides usually puts it 0.2 to 0.7 eV under the highest, and with nitrogen can put it further. Its conduction edge passes over up to as many empty levels that are spread over fewer than ten atoms.", "run_times": ["r²SCAN and HSE06 on the channel's crystal (4 atoms): 11 s on 16 vCPUs (Intel Xeon).", "melt, quench and vibrations of the glass with PET-MAD, 6 runs (123 atoms): 3,358 to 3,711 s each on 4 vCPUs (AMD EPYC).", "r²SCAN relaxation of the glass in the DFT code, 6 runs (123 atoms): 245 to 527 s each on 16 vCPUs (AMD EPYC, Intel Xeon).", "levels of the glass in the DFT code, once with HSE06 and twice with dielectric-dependent PBE0, 6 runs (123 atoms): 474 to 824 s each on 16 vCPUs (AMD EPYC, Intel Xeon).", "melt and quench of the insulator on the channel with PET-MAD, 10 runs (304 atoms): 665 to 2,648 s each on 16 vCPUs (AMD EPYC, Intel Xeon).", "r²SCAN relaxation of the stack in the DFT code, 10 runs (394 atoms): 432 to 2,229 s each on 16 vCPUs (AMD EPYC, Intel Xeon)."]}